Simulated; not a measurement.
{"formula": "Ba2SrWO6", "space_group": "P2_1/c", "property": "spin–orbit splittings at the band edges", "method": {"name": "r²SCAN with spin–orbit coupling", "program": "dft", "known_error": "In our tests on 11 semiconductors with no atom heavier than tellurium, r²SCAN's split-off energies were typically 5% under the measured ones (in Carrier and Wei, arXiv:cond-mat/0403409), while its gaps are usually too narrow, and its spin splittings have had only one test against measurement (Sakano et al., arXiv:1205.3005)."}, "notes": ["The bands, and so the gap, were made self-consistent with spin–orbit coupling, with no atom moved.", "The crystal has an inversion, which with time reversal keeps every level twofold, so no band's spins are split.", "Coordinates of k are in the reciprocal axes of the conventional cell.", "The remaining notes are on the crystal's structure and ground state.", "In a wide-gap oxide of Ti, V, Nb, Ta, Mo or W, the gap in r²SCAN is typically 0 to 15% below the measured edge of absorption, by our tests."], "structure": {"cell": {"a": 6.112, "b": 6.056, "c": 10.466, "beta": 125.07}, "sites": [["Ba", "4e", 0.257, 0.0169, 0.7512], ["Sr", "2a", 0, 0, 0], ["W", "2d", 0.5, 0, 0.5], ["O", "4e", 0.2113, 0.0111, 0.2811], ["O", "4e", 0.2994, 0.7039, 0.0368], ["O", "4e", 0.3415, 0.2433, 0.5393]], "relaxed_in": "r²SCAN", "starting_structure": "a calculated one from the Alexandria database"}, "values": {"r²SCAN_gap_without_the_coupling_eV": 3.39, "r²SCAN_gap_with_the_coupling_eV": 3.36, "valence_top_at": "zone-boundary point k = (0.5, 0, 0)", "conduction_bottom_at": "Γ", "valence_spin_splitting_meV": 0, "valence_spin_splitting_coefficient_α_eV_Å": 0, "conduction_spin_splitting_meV": 0, "conduction_spin_splitting_coefficient_α_eV_Å": 0}, "ground_state": {"method": "r²SCAN", "program": "dft", "energy_above_hull_meV_per_atom": 0, "magnetic_order": "none"}, "notes_on_the_results": {"notes": ["Without the coupling, neither edge is a threefold level that lies clear of the other bands, so no split-off energy is given."]}, "run_times": {"this_property": ["r²SCAN+SOC single point with band energies (20 atoms, 36 k-points, with a search for the band edges over many further k-points): 15 s on 16 vCPUs (AMD EPYC)."]}}